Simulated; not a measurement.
{"title": "Self-diffusion of W in W₂C, by W vacancies", "series": ["Guests in W₂C, on the W site"], "method": "Plane-wave PAW DFT in our DFT code, in a neutral periodic cell of the ideal crystal, of fixed size, at 0 K, with no zero-point energy or spin–orbit coupling. The learned potential PET-OMat-S 1.0 proposed starting structures, and gives none of the values. r²SCAN relaxed them with quicker settings: a 2×2×2 k-mesh, a smearing of 0.2 eV, coarser grids, larger cores for a host's late metals, and plane waves that fade out around 390 eV. r²SCAN's energies are single points at those structures, on a 6×6×6 mesh (interpolated from a coarser one) with that cutoff at 390 eV and a search for lower electronic and magnetic states, and are extrapolated from a smearing of 0.1 eV to none. PBEsol, RPBE and optB86b-vdW gave single points on the coarse mesh, with spin only where r²SCAN has moments and with those structures stretched to each one's own lattice, and take r²SCAN's correction for the mesh. HSE06 did likewise at r²SCAN's lattice, for r²SCAN's lowest form and highest saddle alone, though a hybrid on so coarse a mesh is unreliable in a conductor.", "search": "The potential found 29 forms and tried 86 paths between them. r²SCAN then made 18 relaxations, screened the saddles that could matter by single points, and made 8 climbing-image elastic bands, from bent starts. No saddle's vibrations were calculated. The search allows one vacancy, within 5.3 Å of the guest, and at most one host atom on a wrong site, so it leaves out clusters of vacancies. This is diffusion through the perfect lattice, while in a real film grain boundaries are often much faster.", "definitions": "The guest is one marked atom of the host's. The migration barrier is the highest saddle of the lowest path found on which the guest can travel without end, over the defect's lowest form. The activation energy also has the cost of making the vacancy. A removed host atom goes to a reservoir at either of two limits. Each is where the host meets that pure element (body-centred cubic W; diamond) or, if that comes first, where the other element's vacancies cost nothing. Each method has its own limits, which are named as in r²SCAN. These are outer bounds, which ignore antisites, the host's other compounds and any that the guest would form. A relaxation volume is by how much the defect would swell the crystal at a fixed shape (which the bulk modulus also assumes), and directions are on the conventional cell's three axes.", "known_errors": "Against measurements, the main method's activation energies with equilibrium vacancies, taken at a pure element's chemical potential or midway between the two and not at these records' narrower limits, were 51% off on average (2.25 eV, and at worst 101% too high, for Mo in MoSi₂) for 10 cases in TiC, ZrC, NbC, NiAl, MoSi₂, TiSi₂, CoSi₂ and TiN, and 9 were too high. That misses our mark for the values. The other functionals erred alike. The cell's size and the search's limits explain a part. The rest, which wasn't tested, is probably that real samples are off stoichiometry, and diffuse by clusters of defects or along boundaries. So diffusion in a real film may be many decades faster. The barrier wasn't checked apart from the other terms. In tests, a final mesh 1.6 times as dense moved 9 barriers by 0.01 eV on average (0.4% of their size, and 0.03 eV at most), and 21 vacancies' formation energies by 0.03 eV on average (1.4% of their size, and 0.13 eV at most). Cells of twice the size moved 14 barriers by 0.09 eV on average (3.0% of their size, and 0.39 eV at most), and 12 vacancies' formation energies by 0.07 eV on average (2.3% of their size, and 0.29 eV at most). VASP in our DFT code's place moved 7 barriers by 0.01 eV on average (0.3% of their size, and 0.02 eV at most), and 4 vacancies' formation energies by 0.01 eV on average (0.3% of their size, and 0.02 eV at most). The search can miss a lower path or form. Of 53 routes that a test searched again, twice as hard and with other potentials, 4 ended with a saddle or a resting form over 0.1 eV lower, and 2 with one that much higher, by up to 23% of the barrier. ", "host": {"name": "W₂C", "structure": "ε-Fe₂N type, a hexagonal metal with half its octahedral holes filled", "space_group": "P-31m (162)", "r²SCAN lattice constants, Å": [5.226, 5.226, 4.745], "r²SCAN bulk modulus, GPa": 352, "supercell": "108 sites, at least 11.48 Å from their images", "formation energy, eV per atom": {"r²SCAN": -0.03, "PBEsol": -0.08, "RPBE": -0.05, "optB86b-vdW": -0.07}, "r²SCAN mean Bader charges, e": {"W": 0.89, "C": -1.78}, "r²SCAN chemical potentials, in eV from the pure elements'": {"W-rich": {"W": 0.0, "C": -0.08}, "C-rich": {"W": -0.04, "C": 0.0}}}, "values": {"migration barrier, eV": {"r²SCAN": 2.68, "PBEsol": 2.75, "RPBE": 2.69, "optB86b-vdW": 2.64, "HSE06": 2.82}, "vacancy's formation energy, eV": {"against pure W": {"r²SCAN": 1.42, "PBEsol": 1.89, "RPBE": 1.39, "optB86b-vdW": 1.73}, "W-rich": {"r²SCAN": 1.42, "PBEsol": 1.87, "RPBE": 1.37, "optB86b-vdW": 1.7}, "C-rich": {"r²SCAN": 1.38, "PBEsol": 1.76, "RPBE": 1.31, "optB86b-vdW": 1.63}}, "activation energy with equilibrium vacancies, eV": {"W-rich": {"r²SCAN": 4.1, "PBEsol": 4.62, "RPBE": 4.06, "optB86b-vdW": 4.35}, "C-rich": {"r²SCAN": 4.06, "PBEsol": 4.52, "RPBE": 4.01, "optB86b-vdW": 4.27}}, "directions": "That barrier is for travel along [0 0 1] or any equivalent. A vacancy that goes further than 5.3 Å from the guest wasn't tried, and might open more directions at that barrier.", "migration barrier in all three dimensions (an upper bound), eV": {"r²SCAN": 3.04, "PBEsol": 3.03, "RPBE": 3.06, "optB86b-vdW": 2.89}, "agreement": "r²SCAN, PBEsol, RPBE and optB86b-vdW put the migration barrier from 2.64 to 2.75 eV, a spread of 4% of r²SCAN's value."}, "rates": {"about": "Each is log₁₀ of a rate in s⁻¹, as ν exp(−E/kT) with that functional's energy. ν is 2.8 THz, the frequency in a sine-shaped well of the limiting hop's r²SCAN height, length and mass. That leaves out the entropy and the number of equivalent hops, which can add two or more decades, and an error of 0.1 eV is 0.75 decades at 400 °C.", "one vacancy's passages over the highest saddle": {"100 °C": {"r²SCAN": -23.8, "PBEsol": -24.8, "RPBE": -23.9, "optB86b-vdW": -23.3}, "400 °C": {"r²SCAN": -7.6, "PBEsol": -8.2, "RPBE": -7.7, "optB86b-vdW": -7.4}, "800 °C": {"r²SCAN": -0.1, "PBEsol": -0.5, "RPBE": -0.2, "optB86b-vdW": 0.0}}}, "the lowest form, in r²SCAN": {"form": "The guest is on a site of W, 0.07 Å from its centre. Empty site: W (2.9 Å from the guest).", "guest's nearest atoms' distances, Å": {"C": [2.06, 2.14, 2.14]}, "guest's Bader charge, e": 0.92, "guest's Bader volume, Å³": 14.8, "guest's moment, μB": 0.0, "relaxation volume, Å³": -4.0, "atoms around the guest (x y z from it, Å)": "C -0.78 -1.45 1.24; C 1.74 0.06 -1.24; C -0.85 1.55 -1.21; W -1.76 0.08 2.26; W 0.00 -2.89 0.00; W 0.88 1.59 2.33; W 0.87 -1.45 -2.44; W -2.60 -1.45 -0.05; W -1.73 0.07 -2.43; W 2.61 1.53 -0.02; W -2.60 1.55 -0.02; W 0.89 1.58 -2.44; W 2.71 -1.45 -0.15; W 0.02 3.08 -0.06"}, "the highest saddle, in r²SCAN": {"on a hop in which": "an atom of W moves 3.02 Å", "that atom's nearest atoms' distances, Å": {"C": [2.07, 2.12, 2.34, 2.44], "W": [2.61, 2.62]}, "guest's nearest atoms' distances, Å": {"C": [2.08, 2.11, 2.19], "W": [2.62]}, "guest's Bader charge, e": 0.83, "guest's Bader volume, Å³": 13.7, "guest's moment, μB": 0.0, "relaxation volume, Å³": -3.3, "atoms around the guest (x y z from it, Å)": "C 1.62 -0.16 -1.29; C -1.02 1.25 -1.36; C -1.13 -1.67 0.85; W -2.01 -1.32 -1.05; W 0.73 1.38 2.28; W 0.64 -1.67 2.22; W -0.15 2.86 -0.09; W 2.50 1.40 -0.10; W -1.92 -0.24 2.19; W 0.76 1.37 -2.47; W 2.48 -1.69 -0.11; W 0.64 -1.66 -2.43; W -2.78 1.37 -0.22; W -0.11 -3.29 -0.05; C 1.60 2.87 1.09"}, "path": {"about": "Energies here are r²SCAN's with the quicker settings, over form A, which is the lowest with the final ones. These hops can be repeated without end, and each round advances the guest by 4.75 Å along [0 0 1] on average.", "forms": {"A": {"energy, eV": 0.0, "form": "The guest is on a site of W, 0.07 Å from its centre. Empty site: W (2.9 Å from the guest)."}, "B": {"energy, eV": 0.0, "form": "The guest is on a site of W, 0.05 Å from its centre. Empty site: W (3.0 Å from the guest)."}, "C": {"energy, eV": 0.0, "form": "The guest is on a site of W, 0.1 Å from its centre. Empty site: W (3.0 Å from the guest)."}}, "hops": [{"from": "A", "to": "B", "in which": "an atom of W moves 2.79 Å", "top, eV": 2.09}, {"from": "B", "to": "C", "in which": "an atom of W moves 3.02 Å", "top, eV": 2.65}, {"from": "C", "to": "C", "in which": "the guest moves 3.02 Å", "top, eV": 2.65}, {"from": "C", "to": "B", "in which": "an atom of W moves 3.02 Å", "top, eV": 2.65}, {"from": "B", "to": "A", "in which": "an atom of W moves 2.79 Å", "top, eV": 2.09}, {"from": "A", "to": "A", "in which": "the guest moves 2.79 Å", "top, eV": 2.09}]}, "run_times": ["r²SCAN relaxation of the perfect supercell, in our DFT code (108 atoms): 67 s on 16 vCPUs (AMD EPYC).", "r²SCAN single points at the full cutoff, on the fine mesh with a search for lower electronic states, and on the coarse mesh, in our DFT code, 7 runs (107 to 108 atoms): 368 to 461 s each on 32 vCPUs (AMD EPYC, Intel Xeon).", "single points in PBEsol, RPBE, optB86b-vdW, in our DFT code, 3 runs (107 to 108 atoms): 149 to 714 s each on 8 vCPUs (AMD EPYC).", "relaxations of a reference crystal or molecule in each functional, in our DFT code, 6 runs (1 to 9 atoms): 4 to 70 s each on 8 vCPUs (AMD EPYC).", "a search for forms and paths with the learned potential PET-OMat-S 1.0, which only proposes structures (107 atoms): 731 s on 8 vCPUs (Intel Xeon).", "a stretch of the search for the lowest path, which is many r²SCAN relaxations and elastic bands, in our DFT code, 2 runs (107 atoms): 1,947 to 3,014 s each on 16 vCPUs (AMD EPYC).", "single points in HSE06, in our DFT code (107 atoms): 35 s on one H200.", "a search for single sites' forms with the learned potential PET-OMat-S 1.0, which only proposes structures (107 atoms): 412 s on 4 vCPUs (AMD EPYC).", "r²SCAN relaxations of one site, in our DFT code (107 atoms): 577 s on 8 vCPUs (AMD EPYC)."]}